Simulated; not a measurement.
{"material": "amorphous B₆₃H₁₈N₁₂C₇ at 1.759 g/cm³", "family": "covalent amorphous films", "design": {"base": "B", "second": "H", "second_percent": 18, "third": "N", "third_percent": 12, "fourth": "C", "fourth_percent": 7, "packing": 69}, "nominal_atomic_percent": {"B": 63.0, "C": 7.0, "H": 18.0, "N": 12.0}, "method": "Learned potentials (NEPs) cooled 6 melts of about 115 atoms (starting temperature 2700 to 3200 K) at 5.9 to 23 K/ps, at the design's density. Of several coolings of each, the amorphous one of lowest energy was annealed by the learned potential PET-MAD. The amorphous ones were 5 from NEP89. r²SCAN+rVV10 then relaxed each glass's atoms at 0 K. Springs hindered gas molecules from forming while it was hot, and where there is Si they also hinder any O from bonding to C or H. The density is an input. So fast a quench leaves far more dangling bonds than a real film has, and the composition may really crystallise or unmix. VASP then calculated the cells in r²SCAN+rVV10 at one k-point, without spin. A cell counts as relaxed if no force is over 0.15 eV/Å. A learned potential proposes how the ions follow a strain or a field, and directions in which it slides are pinned. That can leave one cell's modulus a fifth too high. The moduli are Voigt's averages, an upper bound. Neighbours are counted within 0.4 Å of the sum of their covalent radii but not across four-membered rings, and their means are over the atoms other than hydrogen. The mean bond length averages each kind of bond's median, and leaves out bonds to hydrogen. The formation energy is from the elements' crystals and molecules, whose runs had their own cutoff and k-meshes, with no correction. The electrons' responses are plain r²SCAN's. The spectrum is of independent electrons on a finer mesh, with the empty bands raised by HSE06's shift. The index is at 633 nm, from ε∞ in a finite field, with that spectrum's dispersion. A defect's absorption can pull a cell's index below √ε∞.", "check_against_measurements": {"summary": "Against measurements on deposited films, at their measured densities, this method's mean error, and its root-mean-square error in a change, were: Young's modulus 15% high and 31% (9 cases, and 4 with no value); index 31% high and 76% (10 cases, and 7 with no value); dielectric constant κ 4% low and 23% (13 cases, and 1 with no value). Over amorphous materials of all sorts, they were 1% high and 2% for 50 bond lengths, and 1% high and 13% for 53 coordination numbers. The index did no better than predicting no change. No formation energy or thermal conductivity was compared.", "properties": {"Young's modulus": {"bar": "missed, with an error in a change of 31%, against a bar of 22% and 143% for predicting no change", "least_change_taken_as_resolved": "37%"}, "dielectric constant κ": {"bar": "missed, with an error in a change of 23%, against a bar of 15% and 40% for predicting no change", "least_change_taken_as_resolved": "27%"}, "mean bond length": {"bar": "missed, with an error in a change of 2.7% among films, against a bar of 2% and 22% for predicting no change", "least_change_taken_as_resolved": "4%"}, "mean coordination number": {"bar": "missed, with an error in a change of 13% (15% among films), against a bar of 10% and 69% for predicting no change", "least_change_taken_as_resolved": "17%"}}, "failed": {"refractive index": "an error in a change of 76%, against a bar of 3.5% and 18% for predicting no change"}}, "caution": "Some of these results are doubtful; see the notes after them.", "density_g_per_cm3": {"mean": 1.759, "standard_error": 0.0, "cells": 4}, "youngs_modulus_gpa": {"mean": 160.149, "standard_error": 10.167, "cells": 4}, "mean_coordination": {"mean": 4.739, "standard_error": 0.093, "cells": 4}, "mean_bond_length_angstrom": {"mean": 1.701, "standard_error": 0.005, "cells": 4}, "formation_energy_ev_per_atom": {"mean": -0.143, "standard_error": 0.015, "cells": 4}, "pressure_gpa": {"mean": -1.344, "standard_error": 0.424, "cells": 4}, "reuss_lower_bound_on_youngs_modulus_gpa": 133.466, "neighbours": {"B": {"B": {"number": 4.166, "median_distance_angstrom": 1.786}, "C": {"number": 0.27, "median_distance_angstrom": 1.583}, "H": {"number": 0.187, "median_distance_angstrom": 1.194}, "N": {"number": 0.55, "median_distance_angstrom": 1.458}}, "C": {"B": {"number": 2.438, "median_distance_angstrom": 1.583}, "C": {"number": 0.375, "median_distance_angstrom": 1.399}, "H": {"number": 0.781, "median_distance_angstrom": 1.095}, "N": {"number": 0.125, "median_distance_angstrom": 1.42}}, "H": {"B": {"number": 0.659, "median_distance_angstrom": 1.194}, "C": {"number": 0.305, "median_distance_angstrom": 1.095}, "N": {"number": 0.061, "median_distance_angstrom": 1.014}}, "N": {"B": {"number": 2.891, "median_distance_angstrom": 1.458}, "C": {"number": 0.073, "median_distance_angstrom": 1.42}, "H": {"number": 0.091, "median_distance_angstrom": 1.014}}}, "notes_on_the_results": {"remarks": ["1 of the 6 melts ended with crystallites or stacked layers, and is left out.", "Cell 1 gave no response to a field. Its ε∞ was very uneven or far too large, as a level in the gap can make it, and is left out.", "Cell 3 gave no response to a field. Its ε∞ was very uneven or far too large, as a level in the gap can make it, and is left out.", "Cell 5 gave no relaxation. The relaxation stalled.", "The cells together hold free molecules, which a real film might lose: 1 CH4.", "HSE06's highest filled and lowest empty levels at Γ, which may be a defect's, lie 0.70, 1.16, 1.25 eV apart in the cells. It puts the six levels on each side of the gap 0.62 eV further apart, on average, than r²SCAN does."]}, "run_times": ["melt and quenches on learned NEPs in LAMMPS, and an anneal on PET-MAD-S 1.6, 6 runs (112 to 116 atoms): 3,487 to 6,749 s each on 4 vCPUs (AMD EPYC, Intel Xeon).", "r²SCAN+rVV10 relaxation in VASP, 5 runs (112 to 116 atoms): 681 to 1,850 s each on 16 vCPUs (AMD EPYC).", "r²SCAN response to a field in VASP, 3 runs (112 to 116 atoms): 1,116 to 2,007 s each on 16 vCPUs (AMD EPYC, Intel Xeon).", "r²SCAN+rVV10 force constants in VASP, 3 runs (112 to 116 atoms): 587 to 889 s each on 16 vCPUs (AMD EPYC, Intel Xeon).", "r²SCAN+rVV10 elastic constants in VASP, 4 runs (112 to 116 atoms): 803 to 1,708 s each on 16 vCPUs (AMD EPYC, Intel Xeon).", "HSE06 levels in VASP, 3 runs (112 to 116 atoms): 67 to 84 s each on 16 vCPUs (AMD EPYC).", "r²SCAN optical spectrum in VASP, 3 runs (112 to 116 atoms): 347 to 467 s each on 16 vCPUs (AMD EPYC).", "r²SCAN response to a field in VASP (again, by damped steps, as the Born charges had missed their sum rule) (112 atoms): 3,229 s on 16 vCPUs (Intel Xeon)."]}